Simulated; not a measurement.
{"formula": "C10H14GeN6O4", "space_group": "C2/c", "property": "refractive index and optical absorption", "method": {"name": "r²SCAN+rVV10 by independent particles, moved to HSE06's gap, without excitons, local fields, phonons or spin–orbit coupling", "program": "dft", "known_error": "In our tests on three crystals of molecules or rare-gas atoms the refractive index was 6 to 9% too high, partly because their relaxed cells are denser than the measured ones."}, "notes": ["Local fields, which are strong in a molecule or a molecular ion, would lower the index most along its bonds, and can halve the birefringence, though they hardly changed a carbonate's.", "The onsets rest on HSE06's gap, which is too narrow in such crystals, and leave out excitons, which lower a real edge and so take back much of that error, or reverse it. In our two tests, that gap lay 0.3 and 0.4 eV above the measured edge of absorption.", "Coordinates of k are in the reciprocal axes of the conventional cell.", "The remaining notes are on the crystal's structure and ground state.", "r²SCAN makes azides too stable beside N₂. So an azide can seem stable though the real one would release energy by giving off N₂.", "In a crystal of molecules, the gap in r²SCAN+rVV10 was typically 35 to 45% narrower than by G₀W₀ in our tests."], "values": {"refractive_index_at_long_wavelengths": 1.74, "electronic_permittivity": 3.02, "refractive_index_at_589_nm": 1.78, "refractive_index_at_589_nm_by_polarisation": {"along b": 1.66, "along c": 1.73, "along a": 1.94}, "birefringence_at_long_wavelengths": 0.259, "birefringence_at_589_nm": 0.282, "abbe_number": 21, "onset_of_direct_absorption_at_1_per_μm_eV": 4.03, "onset_above_band_gap_eV": 0.07, "onset_of_direct_absorption_at_10_per_μm_eV": 4.34, "direct_absorption_at_589_nm_per_μm": 0, "efficiency_of_an_ideal_solar_cell_0.5_μm_thick_by_direct_absorption_percent": 0.0}, "structure": {"cell": {"a": 9.277, "b": 12.392, "c": 12.044, "beta": 92.37}, "sites": [["Ge", "4e", 0, 0.2248, 0.25], ["C", "8f", 0.0916, 0.3398, 0.6048], ["C", "8f", 0.1599, 0.0485, 0.1631], ["C", "8f", 0.1616, 0.0435, 0.5841], ["C", "8f", 0.2203, 0.3524, 0.6815], ["C", "8f", 0.2297, 0.4382, 0.7559], ["O", "8f", 0.0515, 0.1127, 0.1496], ["O", "8f", 0.1838, 0.2227, 0.3258], ["N", "8f", 0.0592, 0.3344, 0.147], ["N", "8f", 0.1839, 0.3311, 0.1216], ["N", "8f", 0.1991, 0.1668, 0.9043], ["H", "8f", 0.0141, 0.2857, 0.6425], ["H", "8f", 0.0378, 0.4168, 0.5891], ["H", "8f", 0.0616, 0.0896, 0.5898], ["H", "8f", 0.1208, 0.3027, 0.5269], ["H", "8f", 0.1433, 0.4969, 0.7527], ["H", "8f", 0.1614, 0.0122, 0.4992], ["H", "8f", 0.254, 0.0959, 0.6002]], "relaxed_in": "r²SCAN+rVV10", "starting_structure": "a measured one from the Crystallography Open Database"}, "ground_state": {"method": "r²SCAN+rVV10", "program": "dft", "energy_above_hull_meV_per_atom": 299, "magnetic_order": "none"}, "notes_on_the_results": {"notes": ["Every transition is moved up by 0.89 eV, which makes the least direct gap 4.03 eV, as in HSE06. The band gap in HSE06 is 3.96 eV, and without phonons nothing is absorbed between the two.", "The transition across r²SCAN+rVV10's least direct gap, at a point near k = (0.35, 0.11, 0.18), is weak: its Kane energy 2|p|²/m is 0.01 eV, as a mean over polarisations. The first transition at that point whose mean Kane energy is 1 eV or more lies 0.66 eV higher.", "Some polarisation reaches 1 per μm at 4.03 eV, and at 4.22 eV all of them do, a spread of 0.19 eV. The first polarisation lies at 24° from c and the last along b, 90° apart.", "Up to 11 eV, the mean ε₂, smoothed by 0.1 eV, has 5 peaks, of which the lowest in energy and the most prominent are 3.7 at 4.7 eV, 2.0 at 5.9 eV, 3.3 at 6.6 eV and 3.9 at 7.4 eV."]}, "run_times": {"this_property": ["HSE06 single point with band energies (70 atoms, 8 k-points, bands at 5 k-points): 60 s on 16 vCPUs (Intel Xeon).", "r²SCAN+rVV10 single point with independent-particle optics (70 atoms, 30 k-points, 290 bands, k·p interpolation between the k-points): 52 s on 16 vCPUs (AMD EPYC).", "r²SCAN+rVV10 single point with independent-particle optics (70 atoms, 30 k-points, 1 k-point for the optics, 98 empty bands): 30 s on 16 vCPUs (AMD EPYC).", "Together these used 38 vCPU-minutes."]}}